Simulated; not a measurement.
{"formula": "TlPuO", "space_group": "P4/nmm", "property": "orbital make-up of the electronic states", "method": {"name": "r²SCAN, with Löwdin's projections of the states", "program": "our DFT code", "known_error": "In our tests on 61 crystals, our DFT code and VASP agreed within 0.05 eV on a centre and 1 point on a share nine times in ten, but another choice of orbitals often changes a share by 10 to 60% of itself, and typically moves a centre by 0.1 eV, or by 0.3 for an early metal's d and 0.7 for a metal's p."}, "notes": ["Our DFT code projects the states on free atoms' orbitals, made orthogonal by Löwdin's method, and our own script averages over energy, so counts and shares are approximate.", "A shell's centre is the mean energy of the middle 80% of its filled states, over all its element's atoms, and its marks are the means around their 10% and 90% points. Its count includes its share of the bonds, so a formally empty shell has one too.", "What a shell has below the lowest energy that is counted, as in the 2s bands of N, O and F, is left out, so its count can be short.", "Energies are from the Fermi level, and states are counted down to −12 eV, or −17 for Tl 6s. A shell may have gaps between its marks, so its centre is a mean and needn't be a level. Weight in a distant band can pull a mark far out, and the centre too.", "In reality the 5f states of Pu are much changed by spin–orbit coupling and by correlation, which are left out, so their figures are only a rough guide.", "Densities of states are of both spins, and are converged to about 5%, except beside narrow peaks and in dips. Those at the Fermi level are averaged over about 0.1 eV, so beside a steep edge they take in its tail.", "The rest of the states lies in shells that aren't named, such as most elements' outer s, or in no orbital, as between the atoms. Most metals' empty p shells aren't projected on, so their neighbours' counts and shares take in part of that weight.", "The d shell of Pu is wide enough to take in part of the neighbours' states, so its weight in the filled states and at the Fermi level can be too high.", "These states are calculated without spin–orbit coupling, which would split Tl 6p.", "The remaining notes are on the crystal's structure and ground state.", "A partly filled 5f shell has several states in r²SCAN, and a calculation can end in one that is up to 0.1 eV per atom above the lowest, with another gap and another ranking of the magnetic orders. In our tests, r²SCAN's volumes for metals with moments on plutonium ran from 6% too small to 10% too large.", "The ground state's moments on plutonium are the spins alone, without the orbital moments that spin–orbit coupling brings. The real moments on plutonium, and their order, may be quite different, and in many such metals they vanish.", "DFT can miss strong correlation in the 5f bands of plutonium, so the real states at the Fermi level may be quite different.", "Without a U, r²SCAN can turn an insulating oxide or halide with moments into a metal.", "r²SCAN can give a metal moments that are too large, or that the real one lacks, and can choose the wrong order."], "caution": "The crystal's structure or ground state is in some doubt; see the notes after the results.", "structure": {"origin_choice": 2, "cell": {"a": 3.957, "c": 8.418}, "sites": [["Tl", "2c", 0.25, 0.25, 0.4008], ["Pu", "2c", 0.25, 0.25, 0.8572], ["O", "2a", 0.75, 0.25, 0]], "relaxed_in": "r²SCAN", "starting_structure": "a guess, made by putting other elements into another crystal's structure, and relaxing or resizing it with learned potentials"}, "values": {"filled_shells": {"Tl 6s": {"electrons_per_atom": 1.4, "centre_eV": -6.18, "lower_mark_eV": -8.6, "upper_mark_eV": -3.6}, "Tl 6p": {"electrons_per_atom": 1.7, "centre_eV": -2.09, "lower_mark_eV": -7.1, "upper_mark_eV": -0.3}, "Pu 6d": {"electrons_per_atom": 1.5, "centre_eV": -4.59, "lower_mark_eV": -6.9, "upper_mark_eV": -0.6}, "Pu 5f": {"electrons_per_atom": 5.3, "centre_eV": -1.06, "lower_mark_eV": -2.9, "upper_mark_eV": -0.3}, "O 2p": {"electrons_per_atom": 4.6, "centre_eV": -5.3, "lower_mark_eV": -6.1, "upper_mark_eV": -4.1}}, "states_at_the_fermi_level_per_eV_per_atom": 0.87, "mean_states_per_eV_per_atom_in_ranges_from_the_fermi_level": {"−1.5 to 0 eV": 1.2, "−0.3 to 0 eV": 0.74, "0 to 0.3 eV": 0.93, "0 to 1.5 eV": 0.67}, "shares_at_the_fermi_level_percent": {"Pu 5f": 61, "Tl 6p": 20, "Pu 6d": 13, "O 2p": 2, "Tl 6s": 2, "the rest": 3}, "states_at_the_fermi_level_per_eV_per_atom_of_its_element": {"Tl 6s": 0.048, "Tl 6p": 0.53, "Pu 6d": 0.33, "Pu 5f": 1.58, "O 2p": 0.05}}, "ground_state": {"method": "r²SCAN", "program": "our DFT code", "energy_above_hull_meV_per_atom": 1, "magnetic_order": "ferromagnetic", "kind_of_order_is_decided_in_this_method": false}, "notes_on_the_results": {"notes": ["Within 1.5 eV of the Fermi level the density of states, per eV and atom and averaged over about 0.1 eV, is highest (1.95) at −1.15 eV. It stays above half of that from −1.38 to −0.88 eV. Within 1.5 eV of the Fermi level it is lowest (0.26) at +1.15 eV.", "The remaining notes are on the crystal's structure and ground state.", "The magnetic order is undecided, since an order that lay near or below parallel spins in rougher runs has no final run on this structure."]}, "run_times": {"this_property": ["Our DFT code, r²SCAN single point with density of states (12 atoms, 225 k-points, 1,224-point k-mesh for the density of states, spin-polarised): 4.5 min on 16 vCPUs (Intel Xeon)."]}}